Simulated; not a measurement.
{"formula": "Sn2O3", "space_group": "R-3", "property": "point defect", "of": {"defect": "F on O's site"}, "method": {"name": "DD-RSH-CAM supercell at one k-point, with the atoms held where r²SCAN+rVV10 left them after a search in PBEsol, and corrected for its size", "program": "VASP 6.6.1, with our DFT code for the band gap and the permittivities, and pydefect 0.10.1 for the correction", "known_error": "Seventeen donors' levels were 0.19 eV from measured ones on average, but the six deeper than 0.1 eV were 0.4 off and the worst 1.7."}, "notes": ["Charges from +1 to −3 were calculated, in a supercell of 60 atoms whose images lie 10.6 Å apart. There, at one mean-value k-point, away from Γ, VASP relaxed 21 defect structures with PBEsol, and then, with r²SCAN+rVV10, the best at each charge that the defect held. A relaxation stops, often at its first step in the second functional, once it is predicted to gain under 4 meV more in the first or 8 meV in the second, and that gain is counted. One that runs out of steps may have up to 50 meV left. The size correction (after Kumagai and Oba) uses a static permittivity of 7.6 to 10.1 by axis.", "The study in r²SCAN has these doubts. A charge more negative than −1 would be unusual for this defect, and isn't counted. Its last electrons may be trapped on the host's atoms beside it. Whether a charge more negative than −1 is stable isn't known, since that turns on an energy that this method can't give. The hybrid ran only on its structures, so a level beside a charge of −2 isn't settled here either.", "Only the nearest neighbours are listed, so longer bonds may be left out.", "In our tests on nine oxides of Zn, Cd or main-group metals, DD-RSH-CAM's gap was always wider than the measured one, by 0.7 eV on average. So this gap may be too wide, and levels may lie nearer one edge or both than is given.", "The remaining notes are on the crystal's structure and ground state.", "The gap in r²SCAN+rVV10 is typically 20 to 30% too narrow, by our tests."], "caution": "Some of these results are doubtful; see the notes after them.", "structure": {"cell": {"a": 5.314, "c": 20.602}, "sites": [["Sn", "6c", 0, 0, 0.1072], ["Sn", "6c", 0, 0, 0.3331], ["O", "18f", 0.0009, 0.3472, 0.0541]], "relaxed_in": "r²SCAN+rVV10", "starting_structure": "a calculated one from the Open Quantum Materials Database"}, "values": {"host_band_gap_eV": 3.88, "stable_charges": [1, -1], "further_charges_may_be_stable": true, "transition_levels": [{"charges": "+1/-1", "above_valence_band_eV": 2.47, "below_conduction_band_eV": 1.42}]}, "ground_state": {"method": "r²SCAN+rVV10", "program": "our DFT code", "energy_above_hull_meV_per_atom": 85, "magnetic_order": "none"}, "notes_on_the_results": {"notes": ["VASP then ran DD-RSH-CAM on five of the defect's structures and on the perfect cell, with the atoms held. Those are the states that were stable in r²SCAN or might become so, and the hybrid hasn't tested any other charge. The valence-band top is the perfect cell's highest level, moved by r²SCAN's step from its k-point to the true top, and the gap of 3.9 eV is DD-RSH-CAM's by our DFT code. These values leave out spin–orbit coupling, which hardly changes the ground state's gap. DD-RSH-CAM's share of exact exchange falls from 100% at short range to 23% at long range, which is the inverse of the crystal's electronic permittivity, and is half way between at 0.4 Å.", "As the Fermi level rises through the gap, the defect's charge seems to go from +1 to −1, then −3. (+1/−1) lies 2.47 eV above the valence-band top and 1.42 eV below the conduction-band bottom. It takes more than one electron at once (negative U), and there the charge 0 lies 0.61 eV higher. (−1/−3) isn't settled, and came out 3.81 eV above the valence-band top and 0.07 eV below the conduction-band bottom. It takes more than one electron at once, but there the charge −2 lies 0.02 eV higher, so near that a negative U isn't shown.", "Counting from the valence-band top, the study from r²SCAN+rVV10's energies, in HSE06's gap of 3.2 eV, has (+1/−1) at 1.75 eV; (−1/−2) at 3.04 eV; (−2/−3) at 3.11 eV. That puts (+1/−1) 1.46 eV, (−1/−2) 0.18 eV and (−2/−3) 0.10 eV below HSE06's conduction-band bottom. Not all of that study's levels are settled.", "At a charge of +1, it has 3 Sn at 2.19 to 2.42 Å, where O had 3 Sn at 2.06 to 2.14 Å. At a charge of −1, it has 1 Sn at 2.03 Å, where O had 3 Sn at 2.06 to 2.14 Å (of which 2 Sn are now 3.07 to 3.18 Å away), and lies 1.4 Å off the site, and one Sn atom has moved 0.8 Å away from the defect's site. At a charge of −3, it has 1 Sn at 2.04 Å, where O had 3 Sn at 2.06 to 2.14 Å (of which 2 Sn are now 3.18 to 3.32 Å away), and lies 1.7 Å off the site, and one Sn atom has moved 0.8 Å away from the defect's site.", "That near the conduction-band bottom, and at so high a charge, (−1/−3) may not lie in the gap at all, given the error of the correction for the cell's size.", "The remaining notes are on the crystal's structure and ground state.", "Only estimates put some other structures of this formula higher, so one may still be lower. They rest partly on a stored DFT result in our DFT code's r²SCAN, shifted by a fit to the scale of our DFT code's r²SCAN+rVV10, and partly on a structure that a learned potential relaxed, and DFT didn't."]}, "run_times": {"this_property": ["Our DFT code, r²SCAN DFPT permittivity and Born charges with their ground state (10 atoms, 81 k-points, further k-points of its own for the field's response): 30 s on 4 vCPUs (Intel Xeon Platinum 8259CL).", "Our DFT code, RPA@r²SCAN dielectric matrix at one q-point with its ground state (10 atoms, 4 k-points, 701 empty bands, 150 eV screening cutoff): 7 s on 16 vCPUs (AMD EPYC).", "Our DFT code, DD-RSH-CAM single point (10 atoms, 81 k-points): 45 s on 16 vCPUs (AMD EPYC).", "Our DFT code, DD-RSH-CAM's screened stand-in single point with band energies (10 atoms, 81 k-points, bands at 3 k-points): 69 s on 16 vCPUs (AMD EPYC).", "Our DFT code, r²SCAN single point, 2 runs (10 atoms): 5 s (81 k-points) and 8 s (245 k-points) on 4 vCPUs (Intel Xeon).", "Our DFT code, r²SCAN single point with band energies, 4 runs (10 atoms): from 4 s (128 k-points, bands at 4 k-points) to 9 s (81 k-points, bands at 69 k-points) on 4 vCPUs, summing to 27 s.", "Our DFT code, HSE06 single point with band energies (10 atoms, 81 k-points, bands at 3 k-points): 69 s on 16 vCPUs (AMD EPYC).", "Our DFT code, r²SCAN DFPT Γ-point phonons, permittivity and Born charges with their ground state (10 atoms, 81 k-points, further k-points of its own for the field's response): 35 s on 4 vCPUs (Intel Xeon 6975P-C).", "pydefect, finite-size charge corrections, 26 runs: 2 to 3 s each on 4 vCPUs, summing to 62 s.", "Its runs, timed or not, include those on the perfect crystal, and the semilocal search for the defect's structures."]}}